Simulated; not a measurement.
{"formula": "V2Rh2Au", "space_group": "P4/mbm", "property": "altermagnetism and spin splitting", "method": {"name": "r²SCAN", "program": "dft", "known_error": "Its classing of a given order agreed with a second analysis for all 137 antiferromagnets in our tests, so it is as sure as the calculated order and structure."}, "notes": ["In the calculated order, spins are parallel out to 2.77 Å, and opposed in all of the V–V pairs at 3.35 Å and in half at 3.85 Å. The real crystal's pattern can be another.", "The values leave out spin–orbit coupling.", "The remaining notes are on the crystal's structure and ground state.", "r²SCAN can give a metal moments that are too large, or that the real one lacks, and can choose the wrong order."], "structure": {"cell": {"a": 7.276, "c": 2.774}, "sites": [["V", "4g", 0.1628, 0.6628, 0], ["Rh", "4h", 0.3671, 0.8671, 0.5], ["Au", "2b", 0, 0, 0.5]], "relaxed_in": "r²SCAN", "starting_structure": "a calculated one from the Alexandria database"}, "values": {"is_altermagnet": false, "largest_spin_moment_within_a_sphere_μB": 0.96, "best_other_order_less_best_altermagnet_meV_per_magnetic_atom": -9.3}, "ground_state": {"method": "r²SCAN", "program": "dft", "energy_above_hull_meV_per_atom": 81, "magnetic_order": "antiferromagnetic"}, "notes_on_the_results": {"notes": ["It isn't an altermagnet, since a translation takes one spin's atoms to the other's, which makes the two spins' bands the same at every k-point. Of the orders that were searched, the best altermagnet lies 9.3 meV per V higher. That compares the best order of each sort on the structure and k-points of the search's rougher runs, and so leaves out what each gains by relaxing."]}}